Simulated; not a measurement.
{"formula": "Cs3CaMg2Cl9", "space_group": "P-3m1", "property": "electric field gradients and quadrupole couplings", "method": {"name": "r²SCAN+rVV10", "program": "dft", "known_error": "In our tests on 74 crystals, 83 quadrupole couplings of various elements lay typically 10% from the measured ones, and within 25% four times in five, though small ones can be far off."}, "notes": ["The gradients are for atoms at rest. Vzz is the tensor's principal value of largest size. A coupling is the size of eQVzz/h, for the isotope's tabulated quadrupole moment Q (Stone, IAEA, INDC(NDS)-0833, 2021). A site's number counts its element's sites in the structure's order.", "The remaining notes are on the crystal's structure and ground state.", "The gap of a halide in r²SCAN+rVV10 is typically 25 to 35% too narrow, by our tests."], "values": {"sites": {"Cs1": {"Vzz_1e21_V_per_m2": 0.53, "asymmetry": 0.0, "isotope": "133Cs", "quadrupole_coupling_size_MHz": 0.044, "highest_NQR_line_MHz": 0.009}, "Cs2": {"Vzz_1e21_V_per_m2": -0.154, "asymmetry": 0.0, "isotope": "133Cs", "quadrupole_coupling_size_MHz": 0.013, "highest_NQR_line_MHz": 0.003}, "Ca": {"Vzz_1e21_V_per_m2": -0.22, "asymmetry": 0.0, "isotope": "43Ca", "quadrupole_coupling_size_MHz": 0.22, "highest_NQR_line_MHz": 0.047}, "Mg": {"Vzz_1e21_V_per_m2": 0.033, "asymmetry": 0.0, "isotope": "25Mg", "quadrupole_coupling_size_MHz": 0.157, "highest_NQR_line_MHz": 0.047}, "Cl1": {"Vzz_1e21_V_per_m2": 8.82, "asymmetry": 0.01, "Vzz_axis": "towards a neighbouring Mg", "isotope": "35Cl", "quadrupole_coupling_size_MHz": 17.4, "highest_NQR_line_MHz": 8.71}, "Cl2": {"Vzz_1e21_V_per_m2": 6.17, "asymmetry": 0.01, "Vzz_axis": "along its bonds to Ca and Mg", "isotope": "35Cl", "quadrupole_coupling_size_MHz": 12.2, "highest_NQR_line_MHz": 6.1}}}, "structure": {"cell": {"a": 7.268, "c": 8.917}, "sites": [["Cs", "1a", 0, 0, 0], ["Cs", "2d", "1/3", "2/3", 0.3321], ["Ca", "1b", 0, 0, 0.5], ["Mg", "2d", "1/3", "2/3", 0.8411], ["Cl", "3e", 0.5, 0, 0], ["Cl", "6i", 0.1732, 0.8268, 0.6764]], "relaxed_in": "r²SCAN+rVV10", "starting_structure": "a calculated one from the Alexandria database"}, "ground_state": {"method": "r²SCAN+rVV10", "program": "dft", "energy_above_hull_meV_per_atom": 6, "magnetic_order": "none"}, "notes_on_the_results": {"notes": ["By Löwdin's projections, Cl1's p orbital along the axis of Vzz holds 1.86 electrons, and the two across it 1.90 each on average; Cl2's p orbital along the axis of Vzz holds 1.83 electrons, and the two across it 1.87 each on average. These counts move charge from anions to cations, so they compare only between sites with like neighbours, and to about 0.03 electron. In our tests an imbalance of under 0.2 electron followed the gradient poorly."]}, "run_times": {"this_property": ["r²SCAN+rVV10 single point with electric field gradients (15 atoms, 5×5×5 k-mesh): 35 s on 4 vCPUs (Intel Xeon).", "r²SCAN+rVV10 single point (15 atoms, 5×5×5 k-mesh): 39 s on 4 vCPUs (Intel Xeon).", "Together these used 4.9 vCPU-minutes."]}}